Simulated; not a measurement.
{"formula": "BiMo2O7(O3)", "space_group": "P2_1/m", "property": "relaxed structure and formation energy", "method": {"name": "r²SCAN+rVV10", "program": "dft", "known_error": "On layered crystals in our tests, it missed measured formation enthalpies by 0.08 eV per atom and volumes by 1.9% on average. Its competing phases and elements may have used any of our builds. Put on one zero, their energies agreed within 0.13 meV per atom in nine of ten, but about one magnetic run in fifty ended in another state."}, "notes": ["The values with spin–orbit coupling rest on a further run, with no atom moved and the spins started along c. All the others leave it out. In our tests on four compounds of Pb, formation energies lay 0.12 eV per atom below measured enthalpies on average without the coupling, and 0.03 below with it.", "The hull is built from a list of measured and predicted phases of these elements, in the same method. Most of those were relaxed by a learned potential and then loosely by DFT, which in a few left the potential's cell as it was.", "In our tests the cohesive energies of 22 transition metals missed by 0.4 eV per atom on average, and a compound carries its elements' errors in proportion.", "Without spin–orbit coupling, which lowers free atoms of Tl, Pb, Bi and Po, the cohesive energy is too high.", "A label such as O1 counts that element's sites, in the structure's order.", "The formation energy is relative to rhombohedral Bi, bcc Mo and O₂ molecules.", "r²SCAN+rVV10 can choose the wrong magnetic order, or give one to a crystal that really has none."], "caution": "Some of these results are doubtful; see the notes after them.", "structure": {"cell": {"a": 5.701, "b": 11.502, "c": 6.155, "beta": 115.14}, "sites": [["Bi", "2e", 0.2461, 0.25, 0.1433], ["Mo", "4f", 0.4087, 0.596, 0.2952], ["O", "2e", 0.5148, 0.25, 0.5536], ["O", "2e", 0.9468, 0.25, 0.4288], ["O", "4f", 0.0144, 0.154, 0.3453], ["O", "4f", 0.079, 0.6168, 0.1369], ["O", "4f", 0.4479, 0.0662, 0.3382], ["O", "4f", 0.4498, 0.1243, 0.8942]], "relaxed_in": "r²SCAN+rVV10", "before_relaxation": {"source": "a calculated one from the Alexandria database", "space_group": "P2_1/m", "cell": {"a": 6.016, "b": 11.804, "c": 6.312, "beta": 115.59}, "sites": [["Bi", "2e", 0.2247, 0.25, 0.1471], ["Mo", "4f", 0.4098, 0.5971, 0.3021], ["O", "2e", 0.5094, 0.25, 0.5453], ["O", "2e", 0.9273, 0.25, 0.4068], ["O", "4f", 0.0041, 0.1552, 0.3343], ["O", "4f", 0.0919, 0.624, 0.1414], ["O", "4f", 0.4207, 0.0659, 0.336], ["O", "4f", 0.4497, 0.1202, 0.8822]]}}, "values": {"formation_energy_eV_per_atom": -1.475, "energy_above_hull_meV_per_atom": 133, "cohesive_energy_eV_per_atom": 4.79, "band_gap_eV": 1.62, "gap_is_direct": false, "least_direct_gap_eV": 2.11, "density_g_per_cm3": 5.1, "volume_Å3_per_atom": 14.05, "magnetic_order": "ferromagnetic", "kind_of_order_is_decided_in_this_method": false, "net_moment_μB_per_formula_unit": 1.0, "formation_energy_with_spin_orbit_eV_per_atom": -1.433, "band_gap_with_spin_orbit_eV": 1.61, "dimensions_of_bonding": 2, "is_polar": false, "nearest_neighbours_Å": {"O–O": 1.34, "Mo–O": 1.71, "Bi–O": 2.33}, "neighbours": {"Bi": "9 O at 2.33 to 2.70 Å [1 more O at 2.92 Å]", "Mo": "5 O at 1.71 to 2.08 Å", "O1 and O5": "2 Mo at 1.88 to 2.08 Å (107 to 129° apart) and 1 Bi at 2.33 to 2.46 Å", "O2": "2 O at 1.34 Å (111° apart)", "O3": "1 O at 1.34 Å and 1 Bi at 2.43 Å (O–O–Bi 97°)", "O4 and O6": "1 Mo at 1.71 to 1.73 Å and 1 Bi at 2.46 to 2.70 Å (Mo–O–Bi 143 to 159°)"}, "shortest_distances_of_other_pairs_Å": {"Mo–Mo": 3.18, "Bi–Mo": 3.63}, "lowest_mixture_of_other_formulas": [{"formula": "Bi2Mo3O12", "space_group": "P2_1/c", "share_of_atoms": 0.654, "formation_energy_eV_per_atom": -1.946, "structure_is_from": "the Materials Project"}, {"formula": "O2", "space_group": "C2/m", "share_of_atoms": 0.192, "formation_energy_eV_per_atom": -0.068, "structure_is_from": "the Materials Project"}, {"formula": "MoO3", "space_group": "P2_1/c", "share_of_atoms": 0.154, "formation_energy_eV_per_atom": -2.093, "structure_is_from": "the Materials Project"}], "energy_above_that_mixture_meV_per_atom": 133}, "measured": ["Measured: volume 14.95 Å³/atom (diffraction)."], "notes_on_the_results": {"notes": ["A learned potential took the relaxation's first steps, and DFT finished it. Its relaxation looked for no distortion of lower symmetry, except any that an order of spins or orbitals brings. A separate calculation of its harmonic phonons, in the same method, gave an imaginary mode. That may mean that the crystal would distort at 0 K, but in a metal or a magnet it can also be only an error of that calculation. These values are for the structure as given.", "Through its 9 O, Bi shares edges with 2 Mo, and corners with 6 Mo. Through its 5 O, Mo shares edges with 1 Bi and 1 Mo, and corners with 3 Bi and 1 Mo (Mo–O–Mo 129°).", "The strongest bonds, judged by their lengths, form layers, and the shortest contact between those is Bi–O at 2.70 Å.", "The MoO₃ in the mixture lies 22 meV per atom below a measured form, which is in space group Pnma (COD 9014987).", "The magnetic order is undecided, since the lowest states are too close to rank with confidence.", "The band gap runs from the top of the valence bands at the zone-boundary point k = (0.5, 0, −0.5) in the majority spin to the bottom of the conduction bands at a point near k = (0.18, 0, 0.14) in the other. The least direct gap within one spin lies at a point near k = (0, 0.44, 0). Here k is in the reciprocal axes of the conventional cell.", "Where a spin is spread over several atoms, as here, the gap in r²SCAN+rVV10 was typically about half of HSE06's in our tests."]}, "run_times": {"relaxation_and_ground_state": ["The learned potential PET-MAD, first guess at the structure, which DFT may not use (26 atoms): 13 s on 4 vCPUs (Intel Xeon).", "r²SCAN+rVV10 single point, 12 runs (spin-polarised): from 7 s to 14 s (both of those: 26 atoms, 24 k-points, light settings) on 16 vCPUs (AMD EPYC), summing to 2.3 min.", "r²SCAN+rVV10 single point (26 atoms, 24 k-points, light settings): 12 s on 4 vCPUs (AMD EPYC).", "r²SCAN+rVV10 relaxation, 3 runs (26 atoms, spin-polarised): from 28 s (24 k-points, 11 steps) to 35 s (126 k-points, 2 steps) on 16 vCPUs (AMD EPYC), summing to 91 s.", "r²SCAN+rVV10 single point with band energies, 2 runs (26 atoms, 126 k-points, spin-polarised): 26 s (bands at 30 k-points) and 37 s (bands at 80 k-points) on 16 vCPUs (AMD EPYC).", "r²SCAN+rVV10 single point with band energies (26 atoms, 18 k-points, bands at 20 k-points, spin-polarised): 34 s on 4 vCPUs (Intel Xeon 6975P-C).", "r²SCAN+rVV10+SOC single point with band energies (26 atoms, 18 k-points, bands at 20 k-points): 2.8 min on 16 vCPUs (AMD EPYC).", "Together these used 2.1 vCPU-hours."]}}